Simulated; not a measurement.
{"formula": "TaPd2Pt", "space_group": "I4/mmm", "property": "plasma frequency and Fermi velocity", "method": {"name": "r²SCAN", "program": "The DFT code and BoltzTraP2 26.3.1", "known_error": "In our tests on 28 metals, its plasma frequencies missed the measured ones by 13% in the median and were mostly too high, most of all in the magnets Fe and FeSn, at 1.7 and 2.6 times the measured."}, "notes": ["BoltzTraP2 interpolated the bands from 301 irreducible k-points. The sums over the Fermi surface are at 300 K, without spin–orbit coupling. The plasma frequency is Drude's, unscreened. All electrons are taken to have one mean free path λ, which isn't calculated. Correlations that make electrons heavier are left out."], "values": {"plasma_frequency_eV": 4.58, "rms_fermi_velocity_1e5_m_per_s": 5.75, "resistivity_times_mean_free_path_1e-16_ohm_m2": 14.7, "lowest_plasma_frequency_eV": 4.13, "highest_plasma_frequency_eV": 4.78, "resistivity_times_mean_free_path_along_best_axis_1e-16_ohm_m2": 13.8, "resistivity_times_mean_free_path_along_worst_axis_1e-16_ohm_m2": 17.1}, "structure": {"cell": {"a": 3.885, "c": 8.128}, "sites": [["Ta", "2a", 0, 0, 0], ["Pd", "4d", 0, 0.5, 0.25], ["Pt", "2b", 0, 0, 0.5]], "relaxed_in": "r²SCAN", "starting_structure": "a calculated one, made by putting other elements into a structure from the Materials Project or the Crystallography Open Database and relaxing it with the learned potential PET-OMat"}, "ground_state": {"method": "r²SCAN", "program": "dft", "energy_above_hull_meV_per_atom": 26, "magnetic_order": "none"}, "notes_on_the_results": {"notes": ["The plasma frequency is 4.78 eV in the ab plane and 4.13 along c, with a root mean square of 4.58. On their own k-mesh, these sums have 0.37 states per eV and atom at the Fermi level.", "The resistivity times λ is 13.8 × 10⁻¹⁶ Ω m² in the ab plane and 17.1 along c, with a harmonic mean of 14.7.", "The remaining notes are on the crystal's structure and ground state.", "The crystal lies 26 meV per atom above another structure of this formula, one built by analogy with a form of TaNi₂Pt, in space group I-4m2."]}, "run_times": {"this_property": ["r²SCAN single point with band energies, 3 runs (4 atoms, 800 k-points): from 9 s (bands at 114 k-points) to 14 s (bands at 301 k-points) on 4 vCPUs, summing to 36 s.", "BoltzTraP2, band interpolation and Boltzmann transport, 2 runs (4 atoms, 4 bands): 7 s (114 irreducible k-points) and 10 s (301 irreducible k-points) on 4 vCPUs (AMD EPYC).", "Together these used 3.5 vCPU-minutes."]}}